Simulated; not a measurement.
{"formula": "Li8PbO6", "space_group": "R-3", "property": "effective masses", "method": {"name": "r²SCAN without spin–orbit coupling or phonons, as the bare bands' conductivity masses, averaged over each edge's carriers at 300 K", "program": "The DFT code and BoltzTraP2 26.3.1", "known_error": "In our tests against HSE06 with spin–orbit coupling, r²SCAN's mean masses were 8% off for the electrons of 12 semiconductors and 13% off for the holes of nine, which were mostly too light."}, "notes": ["A carrier's mass is the harmonic mean over directions.", "The distance to the next band is the least at one k-point, among the states within 0.1 eV of the edge.", "Coordinates of k are in the reciprocal axes of the conventional cell.", "The remaining notes are on the crystal's structure and ground state.", "The gap in r²SCAN is typically 20 to 30% too narrow, by our tests."], "structure": {"cell": {"a": 5.521, "c": 15.626}, "sites": [["Li", "6c", 0, 0, 0.3491], ["Li", "18f", 0.0199, 0.3712, 0.8787], ["Pb", "3a", 0, 0, 0], ["O", "18f", 0.0083, 0.3559, 0.7507]], "relaxed_in": "r²SCAN", "starting_structure": "a measured one from the Crystallography Open Database"}, "values": {"electron_mass_mₑ": 0.77, "electron_masses_by_direction_mₑ": {"in the ab plane": 0.83, "along c": 0.69}, "electron_density_of_states_mass_mₑ": 0.75, "effective_density_of_conduction_states_at_300_K_per_cm3": 1.6e+19, "conduction_bottom_at": "Γ", "distance_to_the_next_conduction_band_eV": 4.6, "hole_mass_mₑ": 2.5, "hole_masses_by_direction_mₑ": {"in the ab plane": 2.0, "along c": 5.1}, "hole_density_of_states_mass_mₑ": 10, "effective_density_of_valence_states_at_300_K_per_cm3": 8e+20, "valence_top_at": "near k = (0.06, 0.06, 1)", "distance_to_the_next_valence_band_eV": 0.0}, "ground_state": {"method": "r²SCAN", "program": "dft", "energy_above_hull_meV_per_atom": 0, "magnetic_order": "none"}, "run_times": {"this_property": ["r²SCAN single point with band energies, 2 runs (15 atoms, 4×4×4 k-mesh): 5 s (bands at 1 k-point) and 10 s (bands at 74 k-points) on 4 vCPUs (AMD EPYC).", "r²SCAN single point with band energies, 4 runs (15 atoms, 4×4×4 k-mesh): from 6 s to 11 s (both of those: bands at 320 k-points) on 16 vCPUs (AMD EPYC), summing to 33 s.", "BoltzTraP2, band interpolation and Boltzmann transport (15 atoms, 8 bands, 601 irreducible k-points): 9 s on 4 vCPUs (AMD EPYC).", "Together these used 10 vCPU-minutes."]}}